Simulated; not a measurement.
{"formula": "CsMgRuCl6", "space_group": "P312", "property": "magnetic ground state among collinear orders", "method": {"name": "r²SCAN+rVV10", "program": "dft", "known_error": "On insulators without a U in our tests, it told rightly whether a magnet has a net moment or is an antiferromagnet in 124 of 135, missed measured ordered moments by 0.4 μB on average, and gave an order to 9 of 22 that really have none. Its competing phases and elements may have used any of our builds. Put on one zero, their energies agreed within 0.13 meV per atom in nine of ten, but about one magnetic run in fifty ended in another state."}, "notes": ["The moments are spins alone, and a site's is that within a sphere whose radius is about 0.4 of its atom's shortest bond. That holds only a third to three quarters of a 4d or 5d ion's spin.", "Without a U, the gap in r²SCAN+rVV10 of a compound with moments on an open d shell can be several times too narrow.", "The nearest spins form triangles, whose three spins can't all be opposed. So a non-collinear order, which this search leaves out, may be lower."], "caution": "Some of these results are doubtful; see the notes after them.", "values": {"magnetic_order": "antiferromagnetic", "kind_of_order_is_decided_in_this_method": false, "net_moment_μB_per_formula_unit": 0.0, "site_moments_μB": {"Ru": [0.73, -0.73]}, "list_of_orders_from_another_structure_or_filling": [{"order": "the ground state's order (spins opposed in 2/3 of the Ru–Ru pairs at 6.25 Å and half at 7.85 Å)", "energy_meV_per_magnetic_atom": -134}, {"order": "spins opposed in 2/3 of the Ru–Ru pairs at 6.25 Å and all at 7.85 Å", "energy_meV_per_magnetic_atom": -128}, {"order": "spins opposed in 2/3 of the Ru–Ru pairs at 6.25 Å and none at 7.85 Å", "energy_meV_per_magnetic_atom": -128}, {"order": "parallel spins", "energy_meV_per_magnetic_atom": 0}]}, "structure": {"cell": {"a": 6.266, "c": 7.839}, "sites": [["Cs", "1a", 0, 0, 0], ["Mg", "1d", "1/3", "2/3", 0.5], ["Ru", "1f", "2/3", "1/3", 0.5], ["Cl", "6l", 0.3713, 0.0142, 0.3239]], "relaxed_in": "r²SCAN+rVV10", "starting_structure": "a calculated one from the Alexandria database"}, "ground_state": {"method": "r²SCAN+rVV10", "program": "dft", "energy_above_hull_meV_per_atom": 52}, "notes_on_the_results": {"notes": ["By their coarse meshes of k-points, the list's energies can be several meV off.", "The magnetic order is undecided, since the lowest states are too close to rank with confidence. One of them has a net moment of 1.0 μB per formula unit, and the values are for another. Spins are opposed in 2/3 of the Ru–Ru pairs at 6.27 Å and in half at 7.84 Å. With its spins parallel, the net moment is 1.00 μB per formula unit, which counts the spin outside the spheres too.", "This is the lowest state found from eight collinear starts. The list's distances and energies, per Ru, are from rougher runs with fewer k-points, on the structure to which parallel spins first relaxed. With the two compared states relaxed and with the full k-points, this state lies 0.6 meV per Ru below parallel spins. The list leaves out further states, from +0.7 up. In the list, the state at 0 is a metal.", "Parallel spins gain 141 meV per Ru on leaving the crystal's symmetry, under which the electrons share a degenerate level's orbitals equally. That comes from filling some of those orbitals rather than others, together with the distortion, and mostly from the filling if the atoms hardly move. The comparison of the orders allows for it.", "In its magnetic order, a distortion strains the crystal by up to 0.3% and shifts atoms by up to 0.03 Å, which is averaged out in the structure that is given.", "The list is from before parallel spins gained 141 meV per Ru, so its differences hold much of that gain, and aren't couplings of the spins.", "The ground state leaves out spin–orbit coupling, which is strong on Ru, and can change or remove the moments, and with them the order and any gap."]}}